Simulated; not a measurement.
{"formula": "RbTlGeSe2S", "space_group": "C2/m", "property": "orbital make-up of the electronic states", "method": {"name": "r²SCAN+rVV10, with Löwdin's projections of the states", "program": "our DFT code", "known_error": "In our tests on 61 crystals, our DFT code and VASP agreed within 0.05 eV on a centre and 1 point on a share nine times in ten, but another choice of orbitals often changes a share by 10 to 60% of itself, and typically moves a centre by 0.1 eV, or by 0.3 for an early metal's d and 0.7 for a metal's p."}, "notes": ["Our DFT code projects the states on free atoms' orbitals, made orthogonal by Löwdin's method, and our own script averages over energy, so counts and shares are approximate.", "A shell's centre is the mean energy of the middle 80% of its filled states, over all its element's atoms, and its marks are the means around their 10% and 90% points. Its count includes its share of the bonds, so a formally empty shell has one too.", "Energies are from the valence-band top, and states are counted down to −17 eV. A shell may have gaps between its marks, so its centre is a mean and needn't be a level. Weight in a distant band can pull a mark far out, and the centre too.", "The shares of the highest filled and the lowest empty state are means over any states that are degenerate with them. Those within 0.3 eV can differ, since a flatter band nearby can outweigh that state.", "The rest of the states lies in shells that aren't named, such as most elements' outer s, or in no orbital, as between the atoms. Most metals' empty p shells aren't projected on, so their neighbours' counts and shares take in part of that weight.", "These states are calculated without spin–orbit coupling, which would split Rb 4p, Se 4p and Tl 6p.", "The remaining notes are on the crystal's structure and ground state.", "The gap in r²SCAN+rVV10 is typically 20 to 30% too narrow, by our tests."], "structure": {"cell": {"a": 13.204, "b": 6.858, "c": 9.783, "beta": 124.95}, "sites": [["Rb", "4i", 0.2176, 0, 0.8372], ["Tl", "4i", 0.397, 0, 0.6133], ["Ge", "4i", 0.1129, 0, 0.1852], ["Se", "4i", 0.1021, 0, 0.4118], ["Se", "4i", 0.3119, 0, 0.2507], ["S", "4g", 0, 0.2445, 0]], "relaxed_in": "r²SCAN+rVV10", "starting_structure": "a calculated one from the Open Quantum Materials Database"}, "values": {"filled_shells": {"Rb 4p": {"electrons_per_atom": 6.0, "centre_eV": -10.51, "lower_mark_eV": -10.6, "upper_mark_eV": -10.4}, "Tl 6s": {"electrons_per_atom": 1.9, "centre_eV": -4.12, "lower_mark_eV": -5.4, "upper_mark_eV": -0.5}, "Tl 6p": {"electrons_per_atom": 1.0, "centre_eV": null, "lower_mark_eV": null, "upper_mark_eV": -0.7}, "Ge 4s": {"electrons_per_atom": 1.2, "centre_eV": -9.62, "lower_mark_eV": -14.6, "upper_mark_eV": -6.3}, "Ge 4p": {"electrons_per_atom": 2.2, "centre_eV": null, "lower_mark_eV": null, "upper_mark_eV": -2.5}, "Se 4p": {"electrons_per_atom": 4.6, "centre_eV": -1.62, "lower_mark_eV": -4.8, "upper_mark_eV": -0.5}, "S 3p": {"electrons_per_atom": 4.6, "centre_eV": -2.76, "lower_mark_eV": -6.2, "upper_mark_eV": -0.9}}, "shares_within_0.3_eV_of_the_valence_band_top_percent": {"Se 4p": 67, "Tl 6s": 19, "S 3p": 6, "Tl 6p": 4, "Ge 4p": 1, "the rest": 3}, "shares_within_0.3_eV_of_the_conduction_band_bottom_percent": {"Ge 4s": 26, "Se 4p": 21, "S 3p": 21, "Tl 6p": 17, "Ge 4p": 4, "Tl 6s": 1, "the rest": 9}, "shares_of_the_highest_filled_state_percent": {"Se 4p": 63, "Tl 6s": 23, "S 3p": 7, "Tl 6p": 4, "Ge 4s": 1, "the rest": 2}, "shares_of_the_lowest_empty_state_percent": {"Ge 4s": 26, "S 3p": 21, "Se 4p": 19, "Tl 6p": 18, "Ge 4p": 4, "Tl 6s": 1, "the rest": 10}}, "ground_state": {"method": "r²SCAN+rVV10", "program": "our DFT code", "energy_above_hull_meV_per_atom": 0, "magnetic_order": "none"}, "notes_on_the_results": {"notes": ["Part of Tl 6p lies far down, among the s bands, which pull its lower mark down to −12.6 eV, and can pull its centre too, which comes out at −3.40 eV, so neither is given as a value.", "Part of Ge 4p lies far down, among the s bands, which pull its lower mark down to −12.7 eV, and can pull its centre too, which comes out at −5.91 eV, so neither is given as a value.", "The highest energy at which Rb 4p holds most of the states is −10.43 eV, with no empty range between that and the next filled states.", "The remaining notes are on the crystal's structure and ground state.", "The crystal's relaxation began in space group P-1 with 12 atoms in the primitive cell, and ended within 0.03 Å of the higher symmetry of space group C2/m."]}, "run_times": {"this_property": ["Our DFT code, r²SCAN+rVV10 single point with density of states (12 atoms, 60 k-points, 630-point k-mesh for the density of states): 72 s on 16 vCPUs (Intel Xeon)."]}}